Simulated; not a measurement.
{"formula": "Zr2CoZn16", "space_group": "R3m", "property": "magnetic ground state among collinear orders", "method": {"name": "r²SCAN", "program": "dft", "known_error": "On metals of V to Ni other than oxides and halides in our tests, it told rightly whether a magnet has a net moment or is an antiferromagnet in 82 of 96, made strong magnets' net moments 14% too large on average, and gave moments to 13 of 22 that have no magnetic order. Its competing phases and elements may have used any of our builds. Put on one zero, their energies agreed within 0.13 meV per atom in nine of ten, but about one magnetic run in fifty ended in another state."}, "notes": ["The moments are spins alone, and a site's is that within a sphere whose radius is about 0.4 of its atom's shortest bond.", "A label such as Zr1 counts that element's sites, in the structure's order.", "Moments that are too large can reverse the polarisation's sign, as they do in iron.", "r²SCAN puts the magnetic metals Cr, Fe and Co too low in energy beside many of their compounds, so one that has been made can seem unstable, most of all where that element is among its competing phases.", "In our tests r²SCAN made most magnetic metals' net moments too large, a few by over half. A weak moment can be several times too large, and even a large one may not be real."], "caution": "Some of these results are doubtful; see the notes after them.", "structure": {"cell": {"a": 8.675, "c": 12.719}, "sites": [["Zr", "3a", 0, 0, 0], ["Zr", "3a", 0, 0, 0.3366], ["Co", "3a", 0, 0, 0.5643], ["Zn", "3a", 0, 0, 0.7648], ["Zn", "9b", 0.1618, 0.8382, 0.4967], ["Zn", "9b", 0.1628, 0.8372, 0.146], ["Zn", "9b", 0.1731, 0.8269, 0.8475], ["Zn", "18c", 0.0381, 0.371, 0.3297]], "relaxed_in": "r²SCAN", "starting_structure": "a calculated one from the Alexandria database"}, "values": {"magnetic_order": "ferromagnetic", "kind_of_order_is_decided_in_this_method": true, "net_moment_μB_per_formula_unit": 1.52, "magnetisation_T": 0.064, "site_moments_μB": {"Zr1": -0.05, "Co": 1.67}, "spin_polarisation_at_fermi_level_percent": -1, "list_of_orders": [{"order": "spins opposed in all of the Co–Co pairs at 6.56 Å", "energy_meV_per_magnetic_atom": -7.4}, {"order": "parallel spins", "energy_meV_per_magnetic_atom": 0}, {"order": "spins opposed in 2/3 of the Co–Co pairs at 6.56 Å", "energy_meV_per_magnetic_atom": 2.2}, {"order": "spins opposed in 1/3 of the Co–Co pairs at 6.56 Å", "energy_meV_per_magnetic_atom": 8.2}]}, "ground_state": {"method": "r²SCAN", "program": "dft", "energy_above_hull_meV_per_atom": 39}, "notes_on_the_results": {"notes": ["By their coarse meshes of k-points, the list's energies can be several meV off.", "The polarisation is averaged over about 0.1 eV, and is negative since it favours the minority spin.", "This is the lowest state found from five collinear starts. The list's distances and energies, per Co, are from rougher runs with fewer k-points, on the structure relaxed from parallel spins. With the full k-points, and relaxed only where that promised a gain, the best other state lies 4.7 meV per Co higher. The list leaves out the state without moments, which lies at +307."]}}